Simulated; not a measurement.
{"formula": "Mn4In4Se5S5", "space_group": "Cm", "property": "band gap", "method": {"name": "HSE06, without phonons or spin–orbit coupling", "program": "dft", "known_error": "In our tests on eight chalcogenides of divalent manganese, HSE06 missed the measured gap by 0.3 eV on average, and was about 1 eV too narrow in the one oxide."}, "notes": ["HSE06 can hold up moments and open a false gap in a compound that is really a metal, as many with one d electron or a mixed valence are.", "HSE06 with spin–orbit coupling isn't set up here for magnets.", "Spin–orbit coupling, which is left out, may change this gap.", "Coordinates of k are in the reciprocal axes of the conventional cell.", "The remaining notes are on the crystal's structure and ground state.", "r²SCAN+rVV10 can choose the wrong magnetic order, or give one to a crystal that really has none."], "structure": {"cell": {"a": 32.745, "b": 3.914, "c": 6.778, "beta": 101.95}, "sites": [["Mn", "2a", 0, 0, 0], ["Mn", "2a", 0.0892, 0, 0.7508], ["Mn", "2a", 0.4994, 0, 0.5045], ["Mn", "2a", 0.5883, 0, 0.2667], ["In", "2a", 0.2081, 0, 0.2109], ["In", "2a", 0.387, 0, 0.0559], ["In", "2a", 0.7037, 0, 0.704], ["In", "2a", 0.8859, 0, 0.5551], ["Se", "2a", 0.1304, 0, 0.1333], ["Se", "2a", 0.2455, 0, 0.9079], ["Se", "2a", 0.3457, 0, 0.3467], ["Se", "2a", 0.7476, 0, 0.4221], ["Se", "2a", 0.8461, 0, 0.85], ["S", "2a", 0.0444, 0, 0.381], ["S", "2a", 0.4614, 0, 0.1307], ["S", "2a", 0.5445, 0, 0.8784], ["S", "2a", 0.6291, 0, 0.6322], ["S", "2a", 0.9605, 0, 0.6296]], "relaxed_in": "r²SCAN+rVV10", "starting_structure": "a calculated one from the Materials Project"}, "values": {"band_gap_eV": 1.19, "gap_type": "direct", "valence_top_at": "Γ", "conduction_bottom_at": "Γ", "least_direct_gap_eV": 1.19, "band_gap_with_spin_orbit_eV": null}, "ground_state": {"method": "r²SCAN+rVV10", "program": "dft", "energy_above_hull_meV_per_atom": 46, "band_gap_eV": 0.56, "magnetic_order": "ferrimagnetic"}, "notes_on_the_results": {"notes": ["Both edges belong to the spin of the negative moments.", "The valence bands are as high at the zone-boundary point k = (1, 0, 0), to within 0.01 eV.", "The remaining notes are on the crystal's structure and ground state.", "Its opposed Mn moments are equal, as in an antiferromagnet, and it counts as ferrimagnetic only because no symmetry relates their sites."]}, "run_times": {"this_property": ["HSE06 single point with band energies (18 atoms, 36 k-points, bands at 3 k-points, spin-polarised): 96 s on 16 vCPUs (AMD EPYC)."]}}